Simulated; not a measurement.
{"material": "Pmmn TaNi₃(010) on P6/mmm LaGa₂(10-12)", "family": "joints between two conductors", "design": {"substrate": "LaGa2", "film": "TaNi3", "fit": 1}, "method": "One abrupt interface between two stoichiometric slabs in vacuum, at 0 K, with the film strained to the substrate. Indices are on the axes of each space group's standard setting. Each crystal was relaxed beforehand in r²SCAN+rVV10 in VASP. The learned potential PET-MAD ranked its faces and endings, and with D3 chose the arrangement, and but for magnetic metals and some other magnets set the film's thinning and inner displacements and each slab's far face, which DFT holds as they are. r²SCAN+rVV10 in our DFT code (PAW, 480 eV, dipole correction) relaxed up to 6 Å on each side of the interface, and the same atoms of each slab alone, for up to three pairs of endings. The values are those of the pair with the highest work of separation less the cost of its two cuts, which is the potential's less what the bare slabs gain in DFT.", "check_against_measurements": {"summary": "The works were compared with published values for 30 pairs. The 6 pairs of solid elements, whose values rest on estimated surface energies, were 0.27 J/m² off (root mean square), but the 24 of a metal on a carbide, nitride or boride, mostly measured as liquid drops and then raised by 28% (the median by which the solid metals' calculated surface energies exceed their liquids' measured surface tensions), were 1.3 J/m² too high on average, and their differences hardly beat predicting none (1.15 against 1.26 J/m²). The work functions of 41 faces, nearly all of elements, were 0.31 eV off, and 0.11 eV too low on average. Works between other compounds, and the distance, are unchecked. About a fifth of the library was added after this comparison: most of its magnets, ordered alloys and semimetals, every crystal of over 24 atoms, and those with Pr, Nd or a noble gas.", "properties": {"work of separation": {"bar": "missed, with an error in a change of 1.18 J/m², against a bar of 0.45 and 1.44 for predicting no change", "least_change_taken_as_resolved": "1.45 J/m²"}, "contact potential": {"bar": "missed, with an error in a change of 0.41 eV, against a bar of 0.30 and 0.82 for predicting no change", "least_change_taken_as_resolved": "0.45 eV"}}}, "warnings": ["Nothing tests how far the two crystals would react in time, or whether this interface could be grown. Other faces, endings or oxygen contents can give very different values."], "substrate": {"formula": "LaGa2", "space_group": "P6/mmm", "lattice_lengths_A": [4.283, 4.283, 4.457], "face": "(10-12)", "cells_in_the_ending": 1, "outer_planes_before_relaxing": "La, Ga at 0.6 Å, Ga at 1.3 Å, La at 1.9 Å", "on_the_relaxed_bare_face": "each element's outermost atom lies at a depth of 0.0 Å for La and 0.6 Å for Ga", "bare_work_function_eV": 2.64}, "film": {"formula": "TaNi3", "space_group": "Pmmn", "lattice_lengths_A": [4.198, 5.043, 4.493], "face": "(010)", "cells_in_the_ending": 1, "outer_planes_before_relaxing": "Ni₂, TaNi at 1.3 Å, Ni₂ at 2.5 Å", "on_the_relaxed_bare_face": "each element's outermost atom lies at a depth of 0.0 Å for Ni and 1.2 Å for Ta", "note": "The lattice lengths are the unstrained crystal's, and the bare levels the strained film's.", "bare_work_function_eV": 4.78}, "fit": "2 cells of TaNi₃(010) on 1 of LaGa₂(10-12), with [100] along [1-210], in 37.1 Å² and 61 atoms; the film is strained by +2.0% and −3.7% in the plane and +1.1% along its normal", "values": {"work_of_separation_J_per_m2": 3.65, "shortest_distance_across_A": 2.35, "contact_potential_eV": 2.14}, "standard_errors": {"work_of_separation_J_per_m2": 0.02, "contact_potential_eV": 0.74, "shortest_distance_across_A": 0.01}, "definitions": {"work_of_separation_J_per_m2": "The energy to part the interface into two relaxed slabs, with the film still strained.", "shortest_distance_across_A": "The shortest distance between an atom of the substrate and one of the film.", "contact_potential_eV": "The film's work function less the substrate's, on the bare faces that join.", "standard_errors": "Rough allowances for tied endings, a field in a slab, charge in r²SCAN's bands or a semimetal's gap on the k-mesh. They aren't statistical, and leave out the method's own error."}, "search": ["the learned potential PET-MAD, with D3's dispersion, relaxed 96 placings of 6 pairs of endings, and has a work of separation of 3.76 J/m² for this one", "LaGa₂ ends, before relaxing and in one cell of its face, in La, Ga at 0.6 Å, Ga at 1.3 Å, La at 1.9 Å", "TaNi₃ ends, before relaxing and in one cell of its face, in Ni₂, TaNi at 1.3 Å, Ni₂ at 2.5 Å"], "other_endings": ["in the same DFT with LaGa₂ ending in Ga, Ga at 0.6 Å, La at 1.3 Å, Ga at 1.9 Å, which ranks 0.06 J/m² behind: contact potential +0.67 eV and work of separation 3.61 J/m², with a bare work function of 4.11 eV for LaGa₂ and Ni–Ga nearest across (its joined cell's furthest atom, of Ga, moved 0.77 Å)", "in the same DFT with TaNi₃ ending in Ni, TaNi at 1.3 Å, Ni₂ at 2.5 Å (the cut goes through a plane of Ni₂, and leaves it partly filled, with Ni), which ranks 0.48 J/m² behind: contact potential +1.74 eV and work of separation 3.41 J/m², with a bare work function of 4.38 eV for TaNi₃ and Ni–Ga nearest across (its joined cell's furthest atom, of Ga, moved 0.66 Å)", "another pair of endings ties with the first, in this ranking or in the potential's alone, so its values could have come first"], "bonding": "shortest distance across 2.35 Å (Ni–Ga, the film's atom first); contacts within 1.17 times their covalent radii and 0.7 Å of both atoms' shortest: Ni–Ga 16.2 per nm² at 2.35–2.61 Å, Ni–La 16.2 per nm² at 2.45–3.19 Å", "structure": {"cell_A": [[4.283, 0.0, 0.0], [0.0, 8.654, 0.0], [0.0, 0.0, 38.4]], "symbols": "Ga Ga La Ga Ga La Ga Ga La Ga Ga La Ga Ga La Ga Ga La Ga Ga La Ta Ni Ni Ni Ta Ni Ni Ni Ta Ni Ni Ni Ta Ni Ni Ni Ta Ni Ni Ni Ta Ni Ni Ni Ta Ni Ni Ni Ta Ni Ni Ni Ta Ni Ni Ni Ta Ni Ni Ni", "substrate_atoms": 21, "positions_from_the_learned_potential_A": [[2.14, 8.52, 6.91], [4.28, 1.04, 7.46], [4.28, 6.6, 7.62], [4.28, 3.38, 8.46], [2.14, 4.51, 9.05], [2.14, 1.42, 9.66], [2.14, 6.85, 9.94], [4.28, 7.81, 10.81], [0.0, 4.63, 11.5], [4.28, 1.32, 12.08], [2.14, 2.38, 12.72], [2.14, 7.77, 13.35], [2.14, 4.61, 13.92], [4.28, 5.51, 14.84], [0.0, 2.43, 15.28], [4.28, 7.86, 15.51], [2.14, 0.24, 16.31], [2.14, 5.52, 17.47], [2.15, 2.37, 17.72], [4.28, 3.52, 18.83], [0.01, 8.4, 18.59], [2.13, 0.58, 31.38], [4.27, 3.54, 31.49], [2.13, 2.8, 30.25], [4.27, 1.44, 30.29], [4.27, 3.61, 29.01], [2.13, 0.72, 28.98], [4.28, 1.42, 27.7], [2.13, 2.82, 27.7], [2.13, 0.64, 26.43], [4.28, 3.51, 26.43], [2.13, 2.83, 25.15], [4.27, 1.41, 25.18], [4.27, 3.62, 23.88], [2.13, 0.74, 23.9], [4.27, 1.42, 22.67], [2.13, 2.83, 22.61], [2.13, 0.63, 21.39], [4.28, 3.57, 21.34], [2.13, 2.77, 20.05], [4.27, 1.51, 20.28], [2.13, 4.91, 31.38], [4.27, 7.87, 31.49], [2.13, 7.13, 30.25], [4.27, 5.76, 30.29], [4.27, 7.94, 29.01], [2.13, 5.05, 28.98], [4.28, 5.74, 27.7], [2.13, 7.15, 27.7], [2.13, 4.96, 26.43], [4.28, 7.83, 26.43], [2.13, 7.15, 25.16], [4.28, 5.74, 25.17], [4.27, 7.92, 23.88], [2.13, 5.07, 23.88], [4.28, 5.74, 22.59], [2.13, 7.15, 22.64], [2.13, 4.97, 21.31], [4.27, 7.81, 21.31], [2.13, 7.09, 20.12], [4.28, 5.71, 19.96]], "relaxed_positions_A": [[2.14, 8.52, 6.91], [4.28, 1.04, 7.46], [4.28, 6.6, 7.62], [4.28, 3.38, 8.46], [2.14, 4.51, 9.05], [2.14, 1.42, 9.66], [2.14, 6.85, 9.94], [4.28, 7.81, 10.81], [0.0, 4.63, 11.5], [4.28, 1.32, 12.08], [2.14, 2.38, 12.72], [2.14, 7.77, 13.35], [2.14, 4.49, 14.06], [4.28, 5.53, 14.72], [-0.0, 2.34, 15.31], [4.28, 7.78, 15.64], [2.14, 0.17, 16.4], [2.14, 5.48, 17.44], [2.14, 2.28, 17.84], [4.28, 3.5, 18.88], [-0.0, 8.31, 18.69], [2.13, 0.56, 31.47], [4.27, 3.52, 31.59], [2.13, 2.78, 30.35], [4.27, 1.42, 30.39], [4.27, 3.59, 29.1], [2.13, 0.71, 29.08], [4.28, 1.4, 27.79], [2.13, 2.8, 27.8], [2.13, 0.62, 26.52], [4.28, 3.49, 26.52], [2.13, 2.81, 25.24], [4.28, 1.4, 25.27], [4.28, 3.6, 23.97], [2.13, 0.72, 23.98], [4.28, 1.4, 22.74], [2.13, 2.81, 22.71], [2.14, 0.6, 21.47], [4.28, 3.54, 21.42], [2.14, 2.74, 20.15], [4.28, 1.47, 20.33], [2.13, 4.89, 31.47], [4.27, 7.85, 31.59], [2.13, 7.11, 30.35], [4.27, 5.75, 30.39], [4.27, 7.92, 29.1], [2.13, 5.04, 29.08], [4.28, 5.73, 27.79], [2.13, 7.13, 27.8], [2.13, 4.95, 26.52], [4.28, 7.82, 26.52], [2.13, 7.13, 25.24], [4.28, 5.73, 25.26], [4.28, 7.92, 23.97], [2.13, 5.04, 23.96], [4.28, 5.73, 22.67], [2.13, 7.12, 22.74], [2.14, 4.94, 21.4], [4.28, 7.77, 21.39], [2.14, 7.04, 20.22], [4.28, 5.67, 20.04]], "largest_force_eV_per_A": 0.05}, "run_times": ["structure search with the learned potential PET-MAD and D3 (61 atoms): 164 s on 16 vCPUs (AMD EPYC).", "r²SCAN+rVV10 relaxation of a slab in our DFT code, 7 runs (21 to 61 atoms): 35 to 247 s each on 16 vCPUs (AMD EPYC, Intel Xeon).", "r²SCAN+rVV10 single point of a slab in our DFT code, 7 runs (21 to 61 atoms): 21 to 111 s each on 16 vCPUs (AMD EPYC, Intel Xeon)."]}